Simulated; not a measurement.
{"formula": "Er2Co3Si5", "space_group": "C2/c", "property": "relaxed structure and formation energy", "method": {"name": "r²SCAN", "program": "our DFT code", "known_error": "On magnetic metals in our tests, it missed measured formation enthalpies by 0.08 eV per atom and volumes by 2% on average. Its competing phases and elements may have used one too. Put on one zero, their energies agreed within 0.13 meV per atom in nine of ten, but about one magnetic run in fifty ended in another state."}, "notes": ["A learned potential took the relaxation's first steps, and DFT finished it. No distortion of lower symmetry was looked for, except any that an order of spins or orbitals brings, so the crystal may be unstable against one.", "The hull is built from a list of measured and predicted phases of these elements, in the same method. Most of those were relaxed by a learned potential and then loosely by DFT, which in a few left the potential's cell as it was.", "The states at the Fermi level are averaged over about 0.1 eV.", "A label such as Co1 counts that element's sites, in the structure's order.", "The formation energy is relative to hcp Er (taken without spin, though weak 5d moments would lower it by about 20 meV per atom), ferromagnetic fcc Co (lower in r²SCAN than its usual form) and diamond Si.", "Er is calculated as trivalent, with its 4f electrons held in the core, so their moment and levels are left out. Its PAW file is pslibrary's, regenerated with an added f projector that was set by agreement with VASP.", "Holding 4f in the core leaves false steps in formation energy from one lanthanide to the next. The energy above the hull mostly cancels these steps. r²SCAN puts the magnetic metals Cr, Fe and Co too low in energy beside many of their compounds, so one that has been made can seem unstable, most of all where that element is among its competing phases. In our tests, the formation energies of CoSb, Co₂P, Zr₂Co, HfCo₂, FeGe, FeSi and Cr₃Si lay about 0.1 to 0.2 eV per atom above measured ones, but those of Pt's alloys with Cr or Fe (CrPt₃, FePt, FePt₃ and Fe₃Pt) lay about as far below. A frozen 4f shell overstates the lanthanides' contraction. In our r²SCAN tests against measured cells, insulators' volumes were typically 2% too large with Pr or Nd and 1 to 2% too small with Dy to Tm, against 0.5% too large with Y, La or Lu.", "r²SCAN can give a metal moments that are too large, or that the real one lacks, and can choose the wrong order."], "caution": "Some of these results are doubtful; see the notes after them.", "values": {"formation_energy_eV_per_atom": -0.728, "energy_above_hull_meV_per_atom": 0, "band_gap_eV": 0.0, "states_at_fermi_level_per_eV_per_atom": 0.37, "unenhanced_sommerfeld_coefficient_mJ_per_K2_per_mol_of_atoms": 0.88, "density_g_per_cm3": 7.54, "volume_Å3_per_atom": 14.35, "magnetic_order_without_4f_moments": "ferromagnetic", "kind_of_order_is_decided_in_this_method": false, "net_moment_without_4f_moments_μB_per_formula_unit": 0.66, "dimensions_of_bonding": 3, "is_polar": false, "nearest_neighbours_Å": {"Co–Si": 2.23, "Er–Si": 2.83}, "neighbours": {"Er": "10 Si at 2.83 to 3.12 Å and 5 Co at 2.91 to 3.17 Å", "Co1": "6 Si at 2.31 to 2.64 Å, 2 Co at 2.72 Å and 2 Er at 3.17 Å", "Co2": "5 Si at 2.23 to 2.34 Å, 4 Er at 2.91 to 3.11 Å and 1 Co at 2.98 Å", "Si1": "4 Co (2 at 2.26 and 2 at 2.30 Å), 3 Si (2 at 2.74 and 1 at 2.91 Å) and 4 Er (2 at 2.88 and 2 at 3.11 Å)", "Si2": "3 Co (2 at 2.34 and 1 at 2.64 Å), 4 Si (2 at 2.49 and 2 at 2.73 Å) and 4 Er (2 at 2.94 and 2 at 3.07 Å) [1 more Si at 2.91 Å]", "Si3": "3 Co (2 at 2.23 and 1 at 2.38 Å), 4 Si (2 at 2.46 and 2 at 2.73 Å) and 4 Er (2 at 2.93 and 2 at 3.12 Å)", "Si4": "3 Co (1 at 2.27, 1 at 2.31 and 1 at 2.35 Å), 2 Si at 2.46 and 2.49 Å and 4 Er at 2.83 to 3.06 Å"}, "shortest_distances_of_other_pairs_Å": {"Er–Er": 3.75}, "lowest_mixture_of_other_formulas": [{"formula": "ErCoSi2", "space_group": "Cmcm", "share_of_atoms": 0.6, "formation_energy_eV_per_atom": -0.755, "structure_is_from": "the Materials Project"}, {"formula": "ErCo2Si2", "space_group": "I4/mmm", "share_of_atoms": 0.25, "formation_energy_eV_per_atom": -0.778, "structure_is_from": "the Materials Project"}, {"formula": "CoSi2", "space_group": "Fm-3m", "share_of_atoms": 0.15, "formation_energy_eV_per_atom": -0.401, "structure_is_from": "the Materials Project"}], "energy_above_that_mixture_meV_per_atom": -20}, "structure": {"cell": {"a": 10.621, "b": 11.304, "c": 5.443, "beta": 118.58}, "sites": [["Er", "8f", 0.2333, 0.1362, 0.2353], ["Co", "4e", 0, 0.5038, 0.25], ["Co", "8f", 0.099, 0.1384, 0.6273], ["Si", "4e", 0, 0.012, 0.25], ["Si", "4e", 0, 0.2698, 0.25], ["Si", "4e", 0, 0.7144, 0.25], ["Si", "8f", 0.163, 0.401, 0.1652]], "relaxed_in": "r²SCAN", "before_relaxation": {"source": "a calculated one from the Materials Project", "space_group": "Ibam", "cell": {"a": 9.387, "b": 11.203, "c": 5.472}, "sites": [["Er", "8j", 0.2331, 0.3652, 0], ["Co", "4a", 0, 0, 0.25], ["Co", "8j", 0.107, 0.6389, 0], ["Si", "4b", 0.5, 0, 0.25], ["Si", "8g", 0, 0.2248, 0.25], ["Si", "8j", 0.1593, 0.0996, 0]]}}, "notes_on_the_results": {"notes": ["The crystal's relaxation began in space group Ibam with 20 atoms in the primitive cell, and didn't keep that symmetry.", "Another structure of this formula, one from the Materials Project in space group Ibam, lies 5 meV per atom above the crystal, which counts as a tie, and has nearly the same volume.", "The relaxed crystal is itself among the listed phases, one built by analogy with a form of Dy₂Co₃Si₅.", "The magnetic order is undecided, since an order that lay near or below parallel spins in rougher runs has no final run on this structure."]}, "run_times": {"relaxation_and_ground_state": ["The learned potential PET-OMat, first guess at the structure, which DFT may not use (20 atoms): 8 s on 4 vCPUs (Intel Xeon).", "Our DFT code, r²SCAN single point, 2 runs (20 atoms): 17 s (144 k-points, light settings) and 30 s (45 k-points, spin-polarised) on 4 vCPUs (AMD EPYC).", "Our DFT code, r²SCAN single point, 14 runs (spin-polarised): from 12 s (20 atoms, 160 k-points, light settings) to 3.3 min (80 atoms, 96 k-points) on 16 vCPUs (AMD EPYC), summing to 14 min.", "Our DFT code, r²SCAN relaxation, 5 runs (spin-polarised): from 24 s (20 atoms, 144 k-points, 5 steps) to 3.6 min (40 atoms, 96 k-points, 7 steps) on 16 vCPUs (AMD EPYC), summing to 13 min.", "Our DFT code, r²SCAN single point, 3 runs (spin-polarised, light settings): from 86 s (40 atoms, 80 k-points) to 6.7 min (40 atoms, 72 k-points) on 16 vCPUs (AMD EPYC), summing to 10 min.", "Our DFT code, r²SCAN single point with band energies (20 atoms, 360 k-points, bands at 454 k-points, spin-polarised): 1.9 min on 16 vCPUs (AMD EPYC).", "Together these used 11 vCPU-hours."]}}